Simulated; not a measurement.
{"series": "surface segregation, as the crystal changes (dopant: Se; its sublattice: anion sites; face: (001)-2×2; cover: H)", "what_changes": "the crystal", "about": "These values are gathered from the members' own records, and the series may have further members that aren't given here. A pair of members is compared in the methods that have both. The methods disagree on it if two put it in opposite orders, each by more than any stated margin, and it's otherwise too close to tell if one is within that margin. Signs are counted likewise. A percentage is null where the mean size is within the margin. Agreement between methods doesn't show that they're right.", "quantities": [{"quantity": "the segregation energy from a deep layer to the lowest site in the outermost layer of the atoms that it replaces, with any cover left in place, in eV", "methods_and_checks": ["Plane-wave PAW DFT on slabs in the DFT code, with no zero-point terms. The structures were relaxed with r²SCAN+rVV10, and any other method is a single point on those. This sort of step missed our check against measurements. Against 6 measured segregation enthalpies on Si(001) and Ge(001), r²SCAN+rVV10 was off by 0.29 eV on average (53% of their mean size), and too low in 4. On the same structures the error was 0.30 eV (53%) in HSE06-D3(BJ), 0.26 eV (47%) in rev-vdW-DF2, 0.28 eV (51%) in RPBE. Of 9 differences over 0.3 eV between those cases, r²SCAN+rVV10 had the right sign in 8, and was off by 0.39 eV (72%) on average. The references are all one laboratory's, from growth that may not have reached equilibrium, and no compound was checked. RPBE has no dispersion term, so can put a state that dispersion binds, as it does a large adsorbed molecule, far too high. The methods' agreement is therefore also counted without it. "], "members": [{"member": "GaP", "note": "Its own record lists a doubt. On a finer k-mesh, r²SCAN+rVV10 gives -1.13 eV. The program warned of one of its states in HSE06-D3(BJ).", "r²SCAN+rVV10": -1.19, "HSE06-D3(BJ)": -1.18, "rev-vdW-DF2": -1.02, "RPBE": -1.11}, {"member": "InP", "note": "Its own record lists a doubt. On a finer k-mesh, r²SCAN+rVV10 gives -0.51 eV.", "r²SCAN+rVV10": -0.6, "HSE06-D3(BJ)": -0.7, "rev-vdW-DF2": -0.25, "RPBE": -0.27}], "agreement": {"margin": 0.03, "all methods but RPBE": {"on_each_member's_sign": {"agree": 2, "disagree": 0}, "on_each_pair's_order": {"agree": 1, "disagree": 0}}, "all methods": {"on_each_member's_sign": {"agree": 2, "disagree": 0}, "on_each_pair's_order": {"agree": 1, "disagree": 0}}, "HSE06-D3(BJ) against r²SCAN+rVV10": {"on_each_member's_sign": {"agree": 2, "disagree": 0}, "on_each_pair's_order": {"agree": 1, "disagree": 0}, "mean_difference": -0.045, "mean_absolute_difference_as_percent_of_the_mean_size": 6.1, "mean_absolute_difference_in_changes_between_members_as_percent_of_their_mean_size": 18.6}, "rev-vdW-DF2 against r²SCAN+rVV10": {"on_each_member's_sign": {"agree": 2, "disagree": 0}, "on_each_pair's_order": {"agree": 1, "disagree": 0}, "mean_difference": 0.26, "mean_absolute_difference_as_percent_of_the_mean_size": 29.1, "mean_absolute_difference_in_changes_between_members_as_percent_of_their_mean_size": 30.5}, "RPBE against r²SCAN+rVV10": {"on_each_member's_sign": {"agree": 2, "disagree": 0}, "on_each_pair's_order": {"agree": 1, "disagree": 0}, "mean_difference": 0.205, "mean_absolute_difference_as_percent_of_the_mean_size": 22.9, "mean_absolute_difference_in_changes_between_members_as_percent_of_their_mean_size": 42.4}}}, {"quantity": "the segregation energy from a deep layer to the lowest site in the second outermost layer of the atoms that it replaces, with any cover left in place, in eV", "methods_and_checks": ["Plane-wave PAW DFT on slabs in the DFT code, with no zero-point terms. The structures were relaxed with r²SCAN+rVV10, and any other method is a single point on those. This sort of step missed our check against measurements. Against 6 measured segregation enthalpies on Si(001) and Ge(001), r²SCAN+rVV10 was off by 0.29 eV on average (53% of their mean size), and too low in 4. On the same structures the error was 0.30 eV (53%) in HSE06-D3(BJ), 0.26 eV (47%) in rev-vdW-DF2, 0.28 eV (51%) in RPBE. Of 9 differences over 0.3 eV between those cases, r²SCAN+rVV10 had the right sign in 8, and was off by 0.39 eV (72%) on average. The references are all one laboratory's, from growth that may not have reached equilibrium, and no compound was checked. RPBE has no dispersion term, so can put a state that dispersion binds, as it does a large adsorbed molecule, far too high. The methods' agreement is therefore also counted without it. "], "members": [{"member": "GaP", "note": "Its own record lists a doubt. On a finer k-mesh, r²SCAN+rVV10 gives -0.16 eV. The program warned of one of its states in HSE06-D3(BJ).", "r²SCAN+rVV10": -0.21, "HSE06-D3(BJ)": -0.2, "rev-vdW-DF2": -0.23, "RPBE": -0.31}, {"member": "InP", "note": "Its own record lists a doubt. On a finer k-mesh, r²SCAN+rVV10 gives -0.2 eV.", "r²SCAN+rVV10": -0.26, "HSE06-D3(BJ)": -0.28, "rev-vdW-DF2": -0.24, "RPBE": -0.21}], "agreement": {"margin": 0.03, "all methods but RPBE": {"on_each_member's_sign": {"agree": 2, "disagree": 0}, "on_each_pair's_order": {"agree": 0, "disagree": 0, "too_close_to_tell": 1}}, "all methods": {"on_each_member's_sign": {"agree": 2, "disagree": 0}, "on_each_pair's_order": {"agree": 0, "disagree": 1}}, "HSE06-D3(BJ) against r²SCAN+rVV10": {"on_each_member's_sign": {"agree": 2, "disagree": 0}, "on_each_pair's_order": {"agree": 1, "disagree": 0}, "mean_difference": -0.005, "mean_absolute_difference_as_percent_of_the_mean_size": 6.4, "mean_absolute_difference_in_changes_between_members_as_percent_of_their_mean_size": 60.0}, "rev-vdW-DF2 against r²SCAN+rVV10": {"on_each_member's_sign": {"agree": 2, "disagree": 0}, "on_each_pair's_order": {"agree": 0, "disagree": 0, "too_close_to_tell": 1}, "mean_difference": 0.0, "mean_absolute_difference_as_percent_of_the_mean_size": 8.5, "mean_absolute_difference_in_changes_between_members_as_percent_of_their_mean_size": 80.0}, "RPBE against r²SCAN+rVV10": {"on_each_member's_sign": {"agree": 2, "disagree": 0}, "on_each_pair's_order": {"agree": 0, "disagree": 1}, "mean_difference": -0.025, "mean_absolute_difference_as_percent_of_the_mean_size": 31.9, "mean_absolute_difference_in_changes_between_members_as_percent_of_their_mean_size": 300.0}}}]}